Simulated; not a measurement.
{"formula": "Sc2GeTe4", "space_group": "C2/m", "property": "point defect", "of": {"defect": "Te vacancy", "site": ["Te", "4i", 0.1211, 0, 0.4554]}, "method": {"name": "DD-RSH-CAM supercell at one k-point, with the atoms held where r²SCAN+rVV10 left them after a search in PBEsol, and corrected for its size", "program": "VASP 6.6.1, with our DFT code for the band gap and the permittivities, and pydefect 0.10.1 for the correction", "known_error": "Seven anion vacancies' levels were 0.2 eV from measured ones on average."}, "notes": ["A shallow level's depth isn't the hybrid's own, since the model takes its mass and permittivity from the study in r²SCAN.", "The remaining notes are on the crystal's structure and ground state.", "With spin–orbit coupling a gap in r²SCAN+rVV10 is usually too narrow, so it needn't be nearer the real one than the gap without."], "caution": "Some of these results are doubtful; see the notes after them.", "values": {"host_band_gap_eV": 0.76, "stable_charges": [2, 1, 0], "further_charges_may_be_stable": true, "transition_levels": [{"charges": "+2/+1", "above_valence_band_eV": 0.76, "below_conduction_band_eV": 0.0, "kind": "shallow donor"}, {"charges": "+1/0", "above_valence_band_eV": 0.76, "below_conduction_band_eV": 0.0, "kind": "shallow donor"}]}, "structure": {"cell": {"a": 15.418, "b": 4.139, "c": 7.21, "beta": 116.27}, "sites": [["Sc", "4i", 0.2596, 0, 0.2782], ["Ge", "2a", 0, 0, 0], ["Te", "4i", 0.1211, 0, 0.4554], ["Te", "4i", 0.3653, 0, 0.0242]], "relaxed_in": "r²SCAN+rVV10", "starting_structure": "a calculated one from the Alexandria database"}, "ground_state": {"method": "r²SCAN+rVV10", "program": "our DFT code", "energy_above_hull_meV_per_atom": 52, "magnetic_order": "none"}, "notes_on_the_results": {"notes": ["Charges from +2 to 0 were calculated, in a supercell of 56 atoms whose images lie 11.0 Å apart. There, at one mean-value k-point, away from Γ, VASP relaxed nine defect structures with PBEsol, and then, with r²SCAN+rVV10, the best at each charge that the defect held. A relaxation stops, often at its first step in the second functional, once it is predicted to gain under 4 meV more in the first or 8 meV in the second, and that gain is counted. One that runs out of steps may have up to 50 meV left. The size correction (after Kumagai and Oba) uses a static permittivity of 24 to 72 by axis. Of two sites it is on the one that is lowest at a charge of +2, by 0.12 eV in PBEsol. Its other charges were started only there, and on another site its levels may differ.", "VASP then ran DD-RSH-CAM on two of the defect's structures and on the perfect cell, with the atoms held. Those are the states that were stable in r²SCAN or might become so, and the hybrid hasn't tested any other charge. The valence-band top is the perfect cell's highest level, moved by r²SCAN's step from its k-point to the true top, and the gap of 0.8 eV is DD-RSH-CAM's by our DFT code. These values leave out spin–orbit coupling, which narrows the ground state's gap by 0.12 eV. DD-RSH-CAM's share of exact exchange falls from 100% at short range to 7% at long range, which is the inverse of the crystal's electronic permittivity, and is half way between at 0.4 Å.", "As the Fermi level rises through the gap, the defect's charge seems to go from +2 to +1, then 0. (+2/+1) is shallow: no deeper state of its electron was found, and a hydrogen-like model with a calculated band mass of 0.32 free-electron masses binds it by under 0.01 eV. (+1/0) is shallow: no deeper state of its electron was found, and a hydrogen-like model with a calculated band mass of 0.32 free-electron masses binds it by under 0.01 eV. No negative state was found to be stable in the gap.", "Counting from the valence-band top, the study from r²SCAN+rVV10's energies, in HSE06's gap of 0.8 eV, has (+2/0) at 0.67 eV. That puts (+2/0) 0.13 eV below HSE06's conduction-band bottom.", "At a charge of +2, its 3 nearest Sc (at first 2.87 to 2.93 Å away) move about 0.35 Å outwards, and its nearest Ge (at first 2.97 Å away) moves about 0.15 Å outwards.", "No run was made at a negative charge, since the search stops where PBEsol shows no level of the defect's own for more electrons, so such a state isn't ruled out.", "The study in r²SCAN has these doubts, which the hybrid hasn't tested. With the Fermi level at the conduction-band bottom, Ge on Te's site and a distant vacancy of Ge together cost 2.9 eV less, so there this vacancy may turn into such a pair. A separate search, for the crystal's doping limits, found this defect lower, with a formation energy at the valence-band top of 3.07 eV at a charge of −1, 3.28 eV at −2 and 3.65 eV at −3, though perhaps on another site. So a stable charge or a level may be missing or wrong here.", "The remaining notes are on the crystal's structure and ground state.", "In r²SCAN+rVV10, a gap as narrow as this crystal's is often half the real one, or less."]}, "run_times": {"this_property": ["Our DFT code, r²SCAN DFPT permittivity and Born charges with their ground state (7 atoms, 135 k-points, 525-point k-mesh for the density and further k-points of its own for the field's response): 71 s on 16 vCPUs (AMD EPYC).", "Our DFT code, RPA@r²SCAN dielectric matrix at one q-point with its ground state (7 atoms, 4 k-points, 861 empty bands, 150 eV screening cutoff): 20 s on 16 vCPUs (AMD EPYC).", "Our DFT code, DD-RSH-CAM single point (7 atoms, 80 k-points): 97 s on 16 vCPUs (AMD EPYC).", "Our DFT code, DD-RSH-CAM's screened stand-in single point with band energies (7 atoms, 80 k-points, bands at 5 k-points): 2.9 min on 16 vCPUs (AMD EPYC).", "Our DFT code, r²SCAN single point, 2 runs (7 atoms): 8 s (48 k-points) and 14 s (200 k-points) on 4 vCPUs.", "Our DFT code, r²SCAN single point with band energies, 3 runs (7 atoms, 135 k-points): from 15 s (bands at 205 k-points) to 39 s (bands at 52 k-points) on 4 vCPUs, summing to 74 s.", "Our DFT code, HSE06 single point with band energies (7 atoms, 80 k-points, bands at 5 k-points): 1.9 min on 16 vCPUs (AMD EPYC).", "Our DFT code, r²SCAN single point with band energies (7 atoms, 108 k-points, bands at 4 k-points): 11 s on 4 vCPUs (AMD EPYC).", "Our DFT code, r²SCAN DFPT Γ-point phonons, permittivity and Born charges with their ground state (7 atoms, 135 k-points, 525-point k-mesh for the density and further k-points of its own for the field's response): 1.7 min on 16 vCPUs (Intel Xeon).", "pydefect, finite-size charge corrections, 8 runs: 2 to 3 s each on 4 vCPUs (AMD EPYC), summing to 19 s.", "Its runs, timed or not, include those on the perfect crystal, and the semilocal search for the defect's structures."]}}